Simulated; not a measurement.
{"formula": "SeS2", "space_group": "C2", "property": "lattice thermal conductivity", "of": {"temperature_K": 300}, "method": {"name": "harmonic phonons by finite displacements in r²SCAN+rVV10", "program": "Our DFT code for the forces and phonopy 4.13 for the interpolation, with our own scripts for the force constants and sums", "known_error": "In our tests of r²SCAN, 11 of 136 crystals with a measured structure had an imaginary mode, and in 7 crystals whose lowest mode was at 20i to 73i cm⁻¹, VASP's lay within 9 cm⁻¹ of it."}, "notes": ["Wavevectors q are in the reciprocal axes of the conventional cell.", "The remaining notes are on the crystal's structure and ground state.", "Another structure of this formula, one from Alexandria in space group P1, lies 19 meV per atom below the crystal.", "The gap in r²SCAN+rVV10 is typically 20 to 30% too narrow, by our tests."], "values": {"conductivity_W_per_m_K": null}, "structure": {"cell": {"a": 5.325, "b": 7.829, "c": 4.545, "beta": 121.3}, "sites": [["Se", "2a", 0, 0, 0], ["S", "4c", 0.1609, 0.8219, 0.4402]], "relaxed_in": "r²SCAN+rVV10", "starting_structure": "a calculated one from the Alexandria database"}, "ground_state": {"method": "r²SCAN+rVV10", "program": "our DFT code", "energy_above_hull_meV_per_atom": 65, "magnetic_order": "none"}, "notes_on_the_results": {"notes": ["No conductivity was calculated, since the Boltzmann equation needs every phonon to be real.", "There are imaginary modes at 1 of the 9 wavevectors that were calculated. The lowest calculated mode is 13i cm⁻¹ at q = (1/2, 1/2, 0). It has 54% of its kinetic energy on Se and 46% on S. So the crystal would probably distort at 0 K, unless zero-point motion prevents it. Heat can make such a structure stable, which harmonic phonons can't show."]}, "run_times": {"this_property": ["Our DFT code, r²SCAN+rVV10 single point, 47 runs: from 11 s (3 atoms, 384 k-points) to 24 s (6 atoms, 192 k-points) on 4 vCPUs (AMD EPYC), summing to 14 min.", "Our DFT code, r²SCAN+rVV10 single point, 19 runs (12 atoms, 96 k-points): 9 to 16 s each on 16 vCPUs (AMD EPYC), summing to 4.1 min.", "Our DFT code, r²SCAN DFPT permittivity and Born charges with their ground state (3 atoms, 180 k-points, 600-point k-mesh for the density and further k-points of its own for the field's response): 60 s on 4 vCPUs (AMD EPYC).", "phonopy, phonon spectrum and thermal properties from given force constants (3 atoms): 3 s on 4 vCPUs (AMD EPYC).", "phonopy, phonon density of states from given force constants (3 atoms): 2 s on 4 vCPUs (AMD EPYC).", "Together these used 2.1 vCPU-hours."]}}